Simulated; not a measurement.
{"formula": "TlPH2Se2", "space_group": "C2/m", "property": "refractive index and optical absorption", "method": {"name": "r²SCAN+rVV10 by independent particles, moved to HSE06's gap, without excitons, local fields, phonons or spin–orbit coupling", "program": "dft", "known_error": "In our tests on 54 crystals with direct gaps over 1.2 eV, it missed the refractive index measured below the gap by 3% on average, while Abbe numbers were about a quarter too high, and absorption near the edge was often only half the measured."}, "notes": ["Local fields would lower the index and the absorption most for light polarised perpendicular to its layers. In our tests on four layered semiconductors, that index less the one within the layers was 0.2 to 0.6 too high, so a large birefringence may be half the real one, and a small one many times too small or of the wrong sign. If p, d or f levels of Tl form a band edge, spin–orbit coupling mixes them, which can brighten a weak or forbidden transition, though not one that parity forbids, and can shrink the spread between polarisations.", "The onsets share the error of HSE06's gap. In our tests on 150 semiconductors to which it gave 1 to 4 eV, HSE06 missed the measured gap by 0.3 eV on average, and was up to about 1 eV too narrow in ionic ones.", "Coordinates of k are in the reciprocal axes of the conventional cell.", "The remaining notes are on the crystal's structure and ground state.", "The gap in r²SCAN+rVV10 is typically 20 to 30% too narrow, by our tests.", "With spin–orbit coupling a gap in r²SCAN+rVV10 is usually too narrow, so it needn't be nearer the real one than the gap without."], "caution": "Some of these results are doubtful; see the notes after them.", "values": {"refractive_index_at_long_wavelengths": 2.49, "electronic_permittivity": 6.18, "refractive_index_at_589_nm": 2.71, "refractive_index_at_589_nm_by_polarisation": {"along b": 2.56, "at 50° from a": 2.67, "at 14° from c": 2.9}, "birefringence_at_long_wavelengths": 0.307, "birefringence_at_589_nm": 0.34, "abbe_number": null, "onset_of_direct_absorption_at_1_per_μm_eV": 2.58, "onset_above_band_gap_eV": 0.29, "onset_of_direct_absorption_at_10_per_μm_eV": 3.12, "direct_absorption_at_589_nm_per_μm": 0, "efficiency_of_an_ideal_solar_cell_0.5_μm_thick_by_direct_absorption_percent": 9.7}, "structure": {"cell": {"a": 11.242, "b": 7.84, "c": 7.156, "beta": 125.91}, "sites": [["Tl", "4g", 0, 0.2567, 0], ["P", "4i", 0.3233, 0, 0.4279], ["H", "8j", 0.0815, 0.3601, 0.4547], ["Se", "4i", 0.158, 0, 0.4907], ["Se", "4i", 0.2524, 0, 0.0749]], "relaxed_in": "r²SCAN+rVV10", "starting_structure": "a calculated one, made by putting other elements into a structure from the Materials Project or the Crystallography Open Database and relaxing it with the learned potential PET-OMat"}, "ground_state": {"method": "r²SCAN+rVV10", "program": "dft", "energy_above_hull_meV_per_atom": 14, "magnetic_order": "none"}, "notes_on_the_results": {"notes": ["Every transition is moved up by 0.39 eV, which makes the least direct gap 2.50 eV, as in HSE06. The band gap in HSE06 is 2.29 eV, and without phonons nothing is absorbed between the two.", "The transition across r²SCAN+rVV10's least direct gap, at a point near k = (1.07, 0, −0.21), is weak: its Kane energy 2|p|²/m is 0.18 eV, as a mean over polarisations. The first transition at that point whose mean Kane energy is 1 eV or more lies 0.54 eV higher.", "Some polarisation reaches 1 per μm at 2.53 eV, and at 2.69 eV all of them do, a spread of 0.16 eV. The first polarisation lies along b and the last perpendicular to the bc plane, 90° apart.", "Up to 9 eV, the mean ε₂, smoothed by 0.1 eV, has peaks of 9.1 at 4.5 eV and 7.2 at 6.9 eV.", "The mean index rises by 0.2756 from 656 to 486 nm, for an Abbe number of 6.2, which doesn't count, since the crystal absorbs at or near those wavelengths.", "Sunlight (AM1.5G) offers 9.1 mA/cm² above the band gap of 2.29 eV, of which a film 500 nm thick on a mirror, with no reflection at its front, absorbs 5.3 by direct transitions. With only the radiative loss of a perfect absorber with that gap, a film's efficiency would be 9.7%.", "Spin–orbit coupling, which is left out, narrows the least direct gap by 0.16 eV, and may move the onsets by as much.", "The remaining notes are on the crystal's structure and ground state.", "The crystal's relaxation moved far from the starting structure."]}, "run_times": {"this_property": ["HSE06 single point with band energies (12 atoms, 36 k-points, bands at 6 k-points): 15 s on 16 vCPUs (Intel Xeon).", "r²SCAN+rVV10 single point with independent-particle optics (12 atoms, 4×4×4 k-mesh, 101 bands, k·p interpolation between the k-points): 1.7 min on 4 vCPUs (Intel Xeon).", "r²SCAN+rVV10 single point with independent-particle optics (12 atoms, 4×4×4 k-mesh, 1 k-point for the optics, 21 empty bands): 51 s on 4 vCPUs (Intel Xeon).", "Together these used 14 vCPU-minutes."]}}